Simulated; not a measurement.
{"formula": "CrNiP", "space_group": "Pnma", "property": "plasma frequency and Fermi velocity", "method": {"name": "r²SCAN", "program": "The DFT code and BoltzTraP2 26.3.1", "known_error": "In our tests on 28 metals, its plasma frequencies missed the measured ones by 13% in the median and were mostly too high, most of all in the magnets Fe and FeSn, at 1.7 and 2.6 times the measured."}, "notes": ["BoltzTraP2 interpolated the bands from 630 irreducible k-points. The sums over the Fermi surface are at 300 K, without spin–orbit coupling. The plasma frequency is Drude's, unscreened. All electrons are taken to have one mean free path λ, which isn't calculated. Correlations that make electrons heavier are left out.", "These are the figures of the magnetic order that is given, and can change much with that order.", "The remaining notes are on the crystal's structure and ground state.", "r²SCAN can give a metal moments that are too large, or that the real one lacks, and can choose the wrong order.", "r²SCAN's large moments on Cr made several metals' volumes over 5% too large in our tests."], "structure": {"cell": {"a": 5.942, "b": 3.518, "c": 6.795}, "sites": [["Cr", "4c", 0.0319, 0.25, 0.1711], ["Ni", "4c", 0.138, 0.25, 0.5629], ["P", "4c", 0.2581, 0.25, 0.873]], "relaxed_in": "r²SCAN", "starting_structure": "a calculated one from the Materials Project"}, "values": {"plasma_frequency_eV": 1.73, "rms_fermi_velocity_1e5_m_per_s": 3.02, "resistivity_times_mean_free_path_1e-16_ohm_m2": 53.2, "lowest_plasma_frequency_eV": 1.64, "highest_plasma_frequency_eV": 1.82, "resistivity_times_mean_free_path_along_best_axis_1e-16_ohm_m2": 45.1, "resistivity_times_mean_free_path_along_worst_axis_1e-16_ohm_m2": 61.6, "spin_polarisation_of_current_percent": 72}, "ground_state": {"method": "r²SCAN", "program": "dft", "energy_above_hull_meV_per_atom": 0, "magnetic_order": "ferromagnetic"}, "notes_on_the_results": {"notes": ["The plasma frequency is 1.82 eV along b, 1.71 along a and 1.64 along c, with a root mean square of 1.73.", "The resistivity times λ is 45.1 × 10⁻¹⁶ Ω m² along b, 55.6 along a and 61.6 along c, with a harmonic mean of 53.2.", "The mean plasma frequency is 1.60 eV for the majority spin and 0.65 eV for the minority spin, which add in squares. In these sums the two spins have 0.13 and 0.02 states per eV and atom, with root-mean-square velocities of 2.98 and 3.33 × 10⁵ m/s. With one relaxation time, the current's spin polarisation is 72%, in favour of the majority spin."]}, "run_times": {"this_property": ["r²SCAN single point with band energies, 6 runs (12 atoms, 600 k-points, spin-polarised): from 43 s (bands at 320 k-points) to 84 s (bands at 315 k-points) on 16 vCPUs, summing to 6.4 min.", "BoltzTraP2, band interpolation and Boltzmann transport, 3 runs (12 atoms, 10 bands): from 5 s (99 irreducible k-points) to 7 s (630 irreducible k-points) on 4 vCPUs (AMD EPYC), summing to 17 s.", "Together these used 1.7 vCPU-hours."]}}